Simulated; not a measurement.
{"formula": "Rb2CeScS4", "space_group": "P2/m", "property": "magnetic ordering temperature, exchange couplings and magnons", "method": {"name": "r²SCAN+rVV10 fit to collinear orders' energies, with a classical Monte Carlo", "program": "The DFT code and UppASD 6.0.2", "known_error": "Our tests had too few crystals with such spins to give its error."}, "notes": ["These values belong to the calculated collinear order, which may well not be the real one, and another order would have others.", "The couplings are from the energies of collinear orders, with the relaxed crystal held. 16 runs were made, in cells of up to 32 atoms. The k-meshes have 24 to 48 points.", "The Curie–Weiss temperature is much rougher than an ordering temperature, and can have the wrong sign where couplings compete.", "With the same couplings, quantum spins S would have mean-field and Curie–Weiss temperatures (S + 1)/S times as large as these classical ones.", "The remaining notes are on the crystal's structure and ground state.", "r²SCAN leaves the 4f electron of trivalent Ce at the Fermi level, which can make an insulator a metal. A partly filled 4f shell has several states in r²SCAN, and a calculation can end in one that is up to 0.1 eV per atom above the lowest.", "Beside the open 4f shell of trivalent Ce, Eu or Yb, the gap in r²SCAN+rVV10 usually opens at the 4f levels, and was 4 to 8 times too narrow in our tests on five oxides.", "r²SCAN+rVV10 can choose the wrong magnetic order, or give one to a crystal that really has none."], "caution": "Some of these results are doubtful; see the notes after them.", "values": {"curie_temperature_K": null}, "structure": {"cell": {"a": 7.006, "b": 4.039, "c": 7.931, "beta": 106.95}, "sites": [["Rb", "1a", 0, 0, 0], ["Rb", "1e", 0.5, 0.5, 0], ["Ce", "1f", 0, 0.5, 0.5], ["Sc", "1g", 0.5, 0, 0.5], ["S", "2m", 0.2533, 0, 0.6949], ["S", "2n", 0.289, 0.5, 0.3126]], "relaxed_in": "r²SCAN+rVV10", "starting_structure": "a calculated one from the Alexandria database"}, "ground_state": {"method": "r²SCAN+rVV10", "program": "dft", "energy_above_hull_meV_per_atom": 34, "magnetic_order": "ferromagnetic", "kind_of_order_is_decided_in_this_method": false}, "notes_on_the_results": {"notes": ["The fit is too poor for any of the figures below to be given as a value. Such a misfit comes from couplings of more than two spins, from orbitals that are filled differently in different orders, or from longer couplings than could be fitted.", "They are fitted to E = −Σ J e·e over pairs of unit vectors, so a positive J favours parallel spins. There are 5 couplings, out to 8.1 Å, which take in those of longer bonds. Of the couplings, 4 are too small to tell from none, and taken as none. The fit misses the energies by 25 meV per spin, where those energies span 120 meV per spin. The spins are Ce 1.0 μB, by the orders' net moments. Spin–orbit coupling is left out, and the functional describes the f moments of Ce badly, so what follows may be far from the truth.", "The chief couplings in meV, each with the first atom's number of such neighbours: Ce–Ce −21.8 (4 at 8.09 Å).", "All of one atom's couplings add up to: Ce −87.2 meV.", "Cooled in UppASD, the model ends in a spiral or canted state, 87 meV per spin below this order. In that state the Ce–Ce pairs at 8.09 Å that are parallel in this order have a mean cosine of −1.00.", "In a classical Monte Carlo (UppASD) the cooled state orders at 157 K, against 337 K in mean field. That state isn't the collinear order that was calculated. In one direction its order has next to no stiffness, since its layers or chains are hardly coupled or since couplings cancel, and a lone layer or chain of such spins never quite orders. So the Monte Carlo's figure is only an estimate: the temperature at which the order spreads across the finite sample that was simulated, or across one of its layers. Whether and where the real crystal orders would depend on its anisotropy and on quantum fluctuations, which are left out. The Curie–Weiss temperature is −337 K for these classical spins.", "The remaining notes are on the crystal's structure and ground state.", "The magnetic order is undecided, since the lowest states are too close to rank with confidence.", "The gap depends on the order: in r²SCAN+rVV10 and on the same k-points, another state, with opposed spins and no net moment, has a gap that is 0.07 eV wider."]}, "run_times": {"this_property": ["r²SCAN+rVV10 single point, 16 runs (spin-polarised): from 52 s (16 atoms, 48 k-points) to 19 min (32 atoms, 24 k-points) on 16 vCPUs (Intel Xeon), summing to 73 min.", "UppASD, classical Heisenberg Monte Carlo temperature scan with the model's ground state (1 spin and 2 couplings per cell, supercells of some thousands of spins): 54 s on 16 vCPUs (AMD EPYC).", "Together these used 20 vCPU-hours."]}}